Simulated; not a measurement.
{"formula": "ScZrPt4Si2", "space_group": "Amm2", "property": "electric field gradients and quadrupole couplings", "method": {"name": "r²SCAN", "program": "dft", "known_error": "These runs use's own PAW data, which differ from the ground state's."}, "notes": ["The gradients are for atoms at rest. Vzz is the tensor's principal value of largest size. A coupling is the size of eQVzz/h, for the isotope's tabulated quadrupole moment Q (Stone, IAEA, INDC(NDS)-0833, 2021). A site's number counts its element's sites in the structure's order.", "Spin–orbit coupling is left out, which can move the gradients at and beside Pt. In our tests it moved some heavy elements' by next to nothing, and Bi's in Bi₂Se₃ by over half."], "caution": "Some of these results are doubtful; see the notes after them.", "structure": {"cell": {"a": 6.913, "b": 3.818, "c": 9.692}, "sites": [["Sc", "2a", 0, 0, 0], ["Zr", "2b", 0.5, 0, 0.1098], ["Pt", "4c", 0.2021, 0, 0.6941], ["Pt", "4c", 0.2979, 0, 0.4145], ["Si", "2a", 0, 0, 0.2835], ["Si", "2b", 0.5, 0, 0.8261]], "relaxed_in": "r²SCAN", "starting_structure": "a calculated one from the Open Quantum Materials Database"}, "values": {"sites": {"Sc": {"Vzz_1e21_V_per_m2": -1.2, "asymmetry": 0.42, "isotope": "45Sc", "quadrupole_coupling_size_MHz": 6.36, "highest_NQR_line_MHz": 1.34}, "Zr": {"Vzz_1e21_V_per_m2": -2.45, "asymmetry": 0.22, "isotope": "91Zr", "quadrupole_coupling_size_MHz": 10.4, "highest_NQR_line_MHz": 3.1}, "Pt1": {"Vzz_1e21_V_per_m2": -11.1, "asymmetry": 0.72, "Vzz_axis": "at 59° to its shortest bond (to Si)"}, "Pt2": {"Vzz_1e21_V_per_m2": 10.2, "asymmetry": 0.38, "Vzz_axis": "along b"}, "Si1": {"Vzz_1e21_V_per_m2": 1.01, "asymmetry": 0.79}, "Si2": {"Vzz_1e21_V_per_m2": 0.56, "asymmetry": 0.5}}}, "ground_state": {"method": "r²SCAN", "program": "dft", "energy_above_hull_meV_per_atom": 0, "magnetic_order": "none"}, "notes_on_the_results": {"notes": ["By Löwdin's projections in the DFT code, Pt1's d orbitals hold 8.96 electrons, and dxy + dx²−y² − (dxz + dyz)/2 − dz² is +0.05, with z along the axis of Vzz; Pt2's d orbitals hold 8.96 electrons, and dxy + dx²−y² − (dxz + dyz)/2 − dz² is −0.04, with z along the axis of Vzz. These counts move charge from anions to cations, so they compare only between sites with like neighbours, and to about 0.03 electron. A positive imbalance makes Vzz more positive, but uneven p orbitals, which aren't counted, often outweigh it.", "The gradient at Pt1 and Pt2 is what is left of large parts that cancel.", "At Sc, Zr, Si1 and Si2, a coarser mesh of k-points may change the gradient by up to a quarter, or by 0.04 × 10²¹ V/m² where it is small.", "We haven't compared a gradient at Pt1 and Pt2 with measurement, so the known error doesn't cover it."]}, "run_times": {"this_property": ["r²SCAN single point with electric field gradients (8 atoms, 3,240 k-points): 2.0 min on 4 vCPUs (Intel Xeon).", "r²SCAN single point with electric field gradients on a coarser k-mesh as a check (8 atoms, 1,470 k-points): 87 s on 4 vCPUs (Intel Xeon).", "r²SCAN single point (8 atoms, 750 k-points): 50 s on 4 vCPUs (AMD EPYC).", "Together these used 17 vCPU-minutes."]}}